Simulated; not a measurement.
{"fragment": "H", "formula": "H", "covered_by": "PF3*, 3 in the cell, or 2.9 a nm²", "face": "Ru(0001)", "about": "Part of a network of reactions for the thermal atomic layer deposition of Ru on itself. The slab was cut from the crystal at rev-vdW-DF2's lattice (a = 2.711, c = 4.276 Å), and is 6.4 Å thick, with its lowest 50% of atoms held. In rev-vdW-DF2's tests of this slab with Cl, CO and an adatom, a finer k-mesh than the energies' moved an energy of adsorption by up to 0.01 eV (0.5%), a wider cell (where the site was the same) by 0.01 eV (0.6%), and more held layers by 0.07 eV (3.3%), where the percentages are of those energies' mean size.", "method": "Plane-wave PAW DFT in our DFT code. rev-vdW-DF2 made the structures and vibrations, from starts that learned potentials proposed, and r²SCAN+rVV10, optB88-vdW and RPBE are single points on those structures. optB88-vdW is close kin to rev-vdW-DF2, so their agreement shows little. RPBE has no dispersion, so it binds large fragments too weakly, to the slab and to each other. A star marks what is adsorbed. Energies are electronic, with no zero-point energy unless they say so. PET-MAD ran with D3 dispersion. The slab is Ru64, with its lowest 32 atoms held, in a cell of 1.02 nm² by 22.5 Å, with a dipole correction. Its k-mesh is 2×2 shifted for structures and 3×3 shifted for energies, which are extrapolated from a Gaussian smearing of 0.2 eV. Each energy had a search for lower electronic states. rev-vdW-DF2's also tested for a magnet, and the other methods have spin only where it found one. In a bond or a structure the slab's atoms are marked (s) and the layer's (l), and z is from the slab's highest atom under the layer alone. Atoms count as bonded within 1.22 times the sum of their covalent radii plus 0.1 Å, and hollows of different stacking aren't told apart. Wavenumbers are with the slab held still, so by the reduced mass the stretch of a bond to one of its atoms is too low, by up to about half where that atom is much the lighter. The layer is held still too, so the stretch of a heavy atom's bond to one of its light atoms can be several times too low. The layer's copies are spectators, and whatever the equation names is added to them. Every structure has that same count, which stay whole on the slab but are arranged anew, and its energy is taken against the layer alone, as its own search arranged it, which needn't be the lowest way. What is added can squeeze the spectators into the rest of a small cell, which can cost more than on a wide face at this coverage. Only a metal atom that is added, bare or in a complex, may bond to spectators, and not if one of its ligands is their like. Any other bond to one counts as another species, and so as another step. Whether such a layer would form, or last at a process's temperature, isn't tested here.", "the_layer_alone_in_rev-vdW-DF2": {"copies_by_their_bonds": {"P to 1 Ru": 3}}, "known_errors": ["Against 9 binding energies of H, O and small molecules on Ru, Rh and Ir, derived from measurements, the mean absolute error was 0.33 eV (29% of the mean size) in rev-vdW-DF2, 0.49 (43%) in r²SCAN+rVV10, 0.33 (29%) in optB88-vdW and 0.29 (25%) in RPBE. In rev-vdW-DF2, all of them were too strong. RPBE's error is mostly that of NH₃ and two alkanes, which it binds too weakly or not at all. In rev-vdW-DF2, 7 differences between them of over 0.2 eV (0.61 on average) were 25% off, and 100% had the right sign. So rev-vdW-DF2 missed our pass mark (0.2 eV and 25%, with differences under 50% off and 85% right in sign). Trends between faces are barely tested. No measured case had a halogen, a precursor or a large ligand, or was on Mo or a compound.", "That check is of clean faces. Among spectators only two values were checked, water's binding among O on Ru and CO's barrier to burning among O on Rh (with 0.44 of a layer, against the measured 0.5), and the mean absolute error was 0.18 eV (20% of the mean size) in rev-vdW-DF2, 0.33 (37%) in r²SCAN+rVV10, 0.18 (21%) in optB88-vdW and 0.27 (30%) in RPBE. These are too few for a pass.", "A lower arrangement may exist. A fragment that is no step's reactant has seldom had such a start.", "Of 161 random states and tops on covered faces, a search twice as long from another seed found one lower by over 0.1 eV for 29 (18%), by 1.12 eV at most, and only a higher one for 25. It found one for 1 of the 2 that had none.", "In 14 random cases with no spin in the narrower cells, VASP's r²SCAN+rVV10 gave the saddles' heights over their two ends within 0.008 eV of this program's on average (1.0% of their mean size), and 0.04 eV at worst."], "search": "The learned potential PET-MAD relaxed 72 starts, and then 32 changes to the lowest. Some were set aside, as a spectator broke up (1 start). Another learned potential relaxed the lowest again. DFT relaxed 5 of the proposed structures.", "reaction": "0.5 H2(g) → H*", "its_energy_eV": {"covered": {"rev-vdW-DF2": -0.59, "r²SCAN+rVV10": -0.67, "optB88-vdW": -0.53, "RPBE": -0.45, "range": "0.22 eV, 39% of their mean size (0.14 eV without RPBE)", "signs": "agree"}, "clean": {"rev-vdW-DF2": -0.62, "r²SCAN+rVV10": -0.73, "optB88-vdW": -0.56, "RPBE": -0.47}}, "rise_from_the_clean_face_eV": {"rev-vdW-DF2": 0.03, "r²SCAN+rVV10": 0.06, "optB88-vdW": 0.03, "RPBE": 0.02, "range": "0.04 eV, of values near zero (0.03 eV without RPBE)", "signs": "too near zero to tell"}, "in_rev-vdW-DF2": {"bonded": "H to 3 Ru", "bonded_on_the_clean_face": "H to 3 Ru", "bonds_to_the_slab_Å": {"H1–Ru(s)": [1.9, 1.9, 1.91]}, "bader_charge_e": -0.25, "work_function_eV": {"the_layer_alone": 5.68, "with_it": 5.67}, "wavenumbers_cm-1": "761 790 1106", "to_the_nearest_spectators_Å": ["H1–F(l) 3.49", "H1–P(l) 4.29", "H1–F(l) 4.77"], "structure_Å": "H1 0.00 0.00 0.98; Ru(s) -1.35 0.80 -0.09; Ru(s) 0.01 -1.56 -0.09; Ru(s) 1.37 0.79 -0.10; F(l) -2.74 0.76 3.01; P(l) -1.34 -3.89 2.20; F(l) 3.34 -2.75 2.99"}, "run_times": ["a search for a fragment's layers with the learned potential PET-MAD (96 atoms): 1,696 s on 16 vCPUs (AMD EPYC).", "anneals by molecular dynamics, and relaxations with a learned potential, and not DFT (76 atoms): 89 s on one shared H100.", "relaxations with a learned potential, and not DFT, 2 runs (76 to 77 atoms): 1 to 2 s each on one shared H100.", "rev-vdW-DF2 relaxation of a slab in our DFT code, 9 runs (76 to 77 atoms): 59 to 353 s each on 16 vCPUs (AMD EPYC, Intel Xeon).", "rev-vdW-DF2 single point on a slab in our DFT code, with a search for lower electronic states, 3 runs (76 to 77 atoms): 54 to 394 s each on 16 vCPUs (AMD EPYC, Intel Xeon).", "a search for a fragment's poses with the learned potential PET-MAD (65 atoms): 41 s on 16 vCPUs (AMD EPYC).", "a search for a fragment's poses among spectators with the learned potential PET-MAD (77 atoms): 225 s on 16 vCPUs (AMD EPYC).", "r²SCAN+rVV10 single point on a slab in our DFT code, with a search for lower electronic states, 2 runs (76 to 77 atoms): 126 to 288 s each on 16 vCPUs (AMD EPYC, Intel Xeon).", "optB88-vdW single point on a slab in our DFT code, with a search for lower electronic states, 2 runs (76 to 77 atoms): 44 to 47 s each on 16 vCPUs (AMD EPYC).", "RPBE single point on a slab in our DFT code, with a search for lower electronic states, 2 runs (76 to 77 atoms): 32 to 113 s each on 16 vCPUs (AMD EPYC, Intel Xeon).", "rev-vdW-DF2 force constants of an adsorbate by finite differences in our DFT code (77 atoms): 83 s on 16 vCPUs (AMD EPYC)."]}